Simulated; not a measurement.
{"formula": "TaW8", "space_group": "I4/mmm", "property": "relaxed structure and formation energy", "method": {"name": "r²SCAN", "program": "dft", "known_error": "On alloys and other crystals with few anions or none in our tests, it missed measured formation enthalpies by 0.05 eV per atom and volumes by 1.5% on average. Its competing phases and elements may have used one too. Put on one zero, their energies agreed within 0.13 meV per atom in nine of ten, but about one magnetic run in fifty ended in another state."}, "notes": ["A learned potential took the relaxation's first steps, and DFT finished it. No distortion of lower symmetry was looked for, except any that an order of spins or orbitals brings, so the crystal may be unstable against one.", "The values with spin–orbit coupling rest on a further run, with no atom moved. All the others leave it out.", "The hull is built from a list of measured and predicted phases of these elements, in the same method. Most of those were relaxed by a learned potential and then loosely by DFT, which in a few left the potential's cell as it was.", "In our tests the cohesive energies of 22 transition metals missed by 0.4 eV per atom on average, and a compound carries its elements' errors in proportion.", "The states at the Fermi level are averaged over about 0.1 eV.", "A label such as W1 counts that element's sites, in the structure's order.", "The formation energy is relative to bcc Ta and bcc W.", "Our list of phases has no other structure of this formula, so none was compared."], "values": {"formation_energy_eV_per_atom": -0.05, "energy_above_hull_meV_per_atom": 0, "cohesive_energy_eV_per_atom": 8.02, "band_gap_eV": 0.0, "states_at_fermi_level_per_eV_per_atom": 0.35, "unenhanced_sommerfeld_coefficient_mJ_per_K2_per_mol_of_atoms": 0.83, "density_g_per_cm3": 18.91, "volume_Å3_per_atom": 16.12, "magnetic_order": "none", "formation_energy_with_spin_orbit_eV_per_atom": -0.052, "band_gap_with_spin_orbit_eV": 0.0, "states_at_fermi_level_with_spin_orbit_per_eV_per_atom": 0.34, "dimensions_of_bonding": 3, "is_polar": false, "nearest_neighbours_Å": {"W–W": 2.71, "Ta–W": 2.78}, "neighbours": {"Ta": "12 W (8 at 2.78 and 4 at 3.19 Å) and 2 Ta at 3.18 Å", "W1": "12 W (6 at 2.71 to 2.76 and 6 at 3.16 to 3.22 Å) and 2 Ta at 2.78 Å", "W2": "13 W (8 at 2.75 to 2.76 and 5 at 3.16 to 3.18 Å) and 1 Ta at 3.19 Å"}, "lowest_mixture_of_other_formulas": [{"formula": "TaW5", "space_group": "Cmmm", "share_of_atoms": 0.667, "formation_energy_eV_per_atom": -0.076, "structure_is_from": "Alexandria"}, {"formula": "W", "share_of_atoms": 0.333}], "energy_above_that_mixture_meV_per_atom": 0}, "structure": {"cell": {"a": 9.546, "c": 3.183}, "sites": [["Ta", "2a", 0, 0, 0], ["W", "8h", 0.3313, 0.3313, 0], ["W", "8i", 0.3339, 0, 0]], "relaxed_in": "r²SCAN", "before_relaxation": {"source": "a calculated one from the Alexandria database", "space_group": "I4/mmm", "cell": {"a": 9.597, "c": 3.193}, "sites": [["Ta", "2a", 0, 0, 0], ["W", "8h", 0.3316, 0.3316, 0], ["W", "8i", 0.3339, 0, 0]]}}, "notes_on_the_results": {"notes": ["The relaxed crystal is itself among the listed phases, one from Alexandria.", "No lower state came from starting with parallel spins."]}, "run_times": {"relaxation_and_ground_state": ["The learned potential PET-MAD, first guess at the structure, which DFT may not use (9 atoms): 14 s on 4 vCPUs (AMD EPYC).", "r²SCAN single point, 5 runs (9 atoms): from 9 s (81 k-points, spin-polarised) to 34 s (375 k-points, spin-polarised, light settings) on 4 vCPUs, summing to 79 s.", "r²SCAN relaxation (9 atoms, 375 k-points, 5 steps): 9 s on 16 vCPUs (AMD EPYC).", "r²SCAN single point with band energies (9 atoms, 375 k-points, bands at 159 k-points): 8 s on 16 vCPUs (AMD EPYC).", "r²SCAN single point with density of states (9 atoms, 135 k-points, 1,080-point k-mesh for the density of states): 14 s on 4 vCPUs (AMD EPYC).", "r²SCAN+SOC single point with density of states (9 atoms, 135 k-points, 1,080-point k-mesh for the density of states): 16 s on 16 vCPUs (AMD EPYC).", "Together these used 16 vCPU-minutes."]}}